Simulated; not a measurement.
{"formula": "VHTe2", "space_group": "R3m", "property": "electric field gradients and quadrupole couplings", "method": {"name": "r²SCAN+rVV10", "program": "dft", "known_error": "In our tests on 74 crystals, 83 quadrupole couplings of various elements lay typically 10% from the measured ones, and within 25% four times in five, though small ones can be far off."}, "notes": ["The gradients are for atoms at rest. Vzz is the tensor's principal value of largest size. A coupling is the size of eQVzz/h, for the isotope's tabulated quadrupole moment Q (Stone, IAEA, INDC(NDS)-0833, 2021). A site's number counts its element's sites in the structure's order.", "Spin–orbit coupling is left out, which can move the gradients at and beside Te. In our tests it moved some heavy elements' by next to nothing, and Bi's in Bi₂Se₃ by over half.", "Our tests had no ²H.", "The remaining notes are on the crystal's structure and ground state.", "Without spin–orbit coupling, a narrow gap in r²SCAN+rVV10 of a compound of Sb, Te, Hg or Tl can be too wide as well as too narrow."], "values": {"sites": {"V": {"Vzz_1e21_V_per_m2": -1.68, "asymmetry": 0.0, "Vzz_axis": "along c", "isotope": "51V", "quadrupole_coupling_size_MHz": 2.11, "highest_NQR_line_MHz": 0.452}, "H": {"Vzz_1e21_V_per_m2": -0.4, "asymmetry": 0.0, "isotope": "2H", "quadrupole_coupling_size_MHz": 0.028, "highest_NQR_line_MHz": 0.021}, "Te1": {"Vzz_1e21_V_per_m2": -12.9, "asymmetry": 0.0}, "Te2": {"Vzz_1e21_V_per_m2": -13.7, "asymmetry": 0.0}}}, "structure": {"cell": {"a": 3.447, "c": 21.906}, "sites": [["V", "3a", 0, 0, 0], ["H", "3a", 0, 0, 0.3331], ["Te", "3a", 0, 0, 0.5821], ["Te", "3a", 0, 0, 0.751]], "relaxed_in": "r²SCAN+rVV10", "starting_structure": "a guess, made by putting other elements into a known structure and scaling its cell"}, "ground_state": {"method": "r²SCAN+rVV10", "program": "dft", "energy_above_hull_meV_per_atom": 105, "magnetic_order": "none"}, "notes_on_the_results": {"notes": ["By Löwdin's projections, V's d orbitals hold 4.03 electrons, and dxy + dx²−y² − (dxz + dyz)/2 − dz² is −0.01, with z along the axis of Vzz. These counts move charge from anions to cations, so they compare only between sites with like neighbours, and to about 0.03 electron. A positive imbalance makes Vzz more positive, but uneven p orbitals, which aren't counted, often outweigh it."]}, "run_times": {"this_property": ["r²SCAN+rVV10 single point with electric field gradients (4 atoms, 578 k-points): 16 s on 4 vCPUs (Intel Xeon).", "r²SCAN+rVV10 single point (4 atoms, 578 k-points): 18 s on 4 vCPUs (Intel Xeon).", "Together these used 2.3 vCPU-minutes."]}}